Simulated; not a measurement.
{"formula": "TlAsS2", "space_group": "P2_1/c", "property": "relaxed structure and ground state", "method": {"name": "r²SCAN-L", "program": "VASP 6.6.1", "in_general": "The crystal is relaxed with density functional theory in VASP, a plane-wave PAW code, using r²SCAN-L, a meta-GGA functional that takes the density's Laplacian in place of the orbitals' kinetic energy, with spin. DFT starts from a learned potential's guess (PET-MAD or PET-OMat) where that lies near the starting structure, and from the starting structure too where the guess goes far. A few collinear magnetic orders are tried wherever a moment survives, and the relaxation keeps the starting symmetry unless such an order lowers it. All this is at 0 K, for perfectly ordered crystals, without zero-point energy, spin–orbit coupling, a Hubbard U or long-range dispersion forces. VASP gives the energies, forces and stresses, and our own optimiser moves the atoms and the cell, with the stress corrected for the finite cutoff. With moments it converges badly in VASP at these settings. In our tests on 16 small magnets a tenth of its runs failed, and only four crystals had a result after four or more hours on 16 CPUs. Four elements that it doesn't take here converged in it to energies that seem too low by over 0.1 eV per atom, and a compound could do the same.", "caveats": ["Spin–orbit coupling, which is left out, may narrow this gap. In our tests on 202 insulators with thallium, pooled over methods from PBE and r²SCAN to hybrids and G₀W₀, it took 0.15 eV off the gap in the median, and up to 1.0.", "In our tests this functional took one or more elements, which it isn't run on, to energies that seem too low by over 0.1 eV per atom. A compound could do the same."]}, "values": {"volume_Å3_per_atom": 27.31, "density_g_per_cm3": 5.22, "formation_energy_eV_per_atom": -0.348, "band_gap_eV": 1.84, "least_direct_gap_eV": 1.89, "magnetic_order": "none"}, "structure": {"cell": {"a": 6.228, "b": 11.513, "c": 12.603, "beta": 104.75}, "sites": [["Tl", "4e", 0.1616, 0.183, 0.0563], ["Tl", "4e", 0.2633, 0.5588, 0.8946], ["As", "4e", 0.2293, 0.6638, 0.1965], ["As", "4e", 0.4656, 0.0896, 0.8605], ["S", "4e", 0.19, 0.5598, 0.6495], ["S", "4e", 0.2746, 0.0376, 0.6818], ["S", "4e", 0.283, 0.6835, 0.374], ["S", "4e", 0.423, 0.2119, 0.3292]], "relaxed_in": "r²SCAN-L", "starting_structure": "a measured one from the Crystallography Open Database", "before_relaxation": {"space_group": "P2_1/c", "cell": {"a": 6.114, "b": 11.313, "c": 12.296, "beta": 104.21}, "sites": [["Tl", "4e", 0.1628, 0.1879, 0.0523], ["Tl", "4e", 0.2644, 0.5557, 0.8989], ["As", "4e", 0.227, 0.6649, 0.1948], ["As", "4e", 0.466, 0.0863, 0.8647], ["S", "4e", 0.188, 0.557, 0.651], ["S", "4e", 0.271, 0.039, 0.683], ["S", "4e", 0.285, 0.689, 0.378], ["S", "4e", 0.425, 0.212, 0.333]]}}, "measured": ["Measured at an unlisted temperature: a = 6.114 Å, b = 11.313 Å, c = 12.296 Å and β = 104.21° (Balić-Žunić et al., Neues Jahrbuch für Mineralogie, Abhandlungen 168, 213, 1995; COD 9011731). The relaxed volume is 6.0% larger. In the measured cell, the relaxed fractional coordinates put every atom within 0.08 Å of its measured place."], "notes_on_the_results": {"notes": ["Relaxed TlAsS₂: space group P2_1/c, 32 atoms in the primitive cell, 27.31 Å³ per atom, 5.22 g/cm³", "Neighbours: Tl1 has 6 S at 3.02 to 3.57 Å [1 more S at 3.83 Å]. Tl2 has 5 S at 2.98 to 3.43 Å and 1 Tl at 3.69 Å [1 more S at 3.77 Å]. As1 and As2 have 3 S at 2.19 to 2.35 Å [AsS₃ trigonal pyramid]. S1 and S3 have 1 As at 2.19 to 2.21 Å and 3 Tl at 2.98 to 3.35 Å. S2 has 2 As at 2.34 and 2.35 Å (103° apart) and 3 Tl (1 at 3.25, 1 at 3.27 and 1 at 3.57 Å). S4 has 2 As at 2.32 and 2.34 Å (101° apart) and 2 Tl at 3.43 Å. The shortest Tl–As distance is 3.63 Å.", "DFT ends in this structure both from the starting structure and from a learned potential's guess.", "Formation energy: −0.348 eV per atom, from hcp Tl (space group P6_3/mmc), grey As (space group R-3m) and orthorhombic S₈ (space group Fddd).", "Magnetism: no moments survive from a start with parallel spins.", "Band gap (r²SCAN-L): 1.84 eV, indirect, from a point near k = (0.42, 0, −0.42) to Γ. The least direct gap is 1.89 eV, at the zone-boundary point k = (0.5, 0, 0). Spin–orbit coupling, which is left out, may narrow this gap. In our tests on 202 insulators with thallium, pooled over methods from PBE and r²SCAN to hybrids and G₀W₀, it took 0.15 eV off the gap in the median, and up to 1.0. Here k is in the reciprocal axes of the conventional cell."]}, "run_times": {"this_calculation": ["The learned potential PET-MAD, first guess at the structure, which DFT may not use (32 atoms): 12 s on 4 vCPUs (Intel Xeon).", "VASP, r²SCAN-L single point, 2 runs (32 atoms, 6 k-points, spin-polarised, light settings): 9.2 to 22 min each on 16 vCPUs.", "The learned potential PET-OMat, finite-difference Hessian to precondition DFT's relaxation, 3 runs (32 atoms): 16 to 22 s each on 4 vCPUs, summing to 55 s.", "VASP, r²SCAN-L relaxation, 2 runs (32 atoms, 6 k-points): 53 min (6 steps) and 75 min (10 steps) on 16 vCPUs (AMD EPYC).", "VASP, r²SCAN-L relaxation (32 atoms, 24 k-points, 3 steps): 19 min on 32 vCPUs (Intel Xeon).", "VASP, r²SCAN-L single point with band energies (32 atoms, 12 k-points, bands at 104 k-points): 45 min on 16 vCPUs (Intel Xeon).", "Together these used 64 vCPU-hours."]}}